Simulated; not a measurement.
{"formula": "PdB2O4", "space_group": "I-42d", "property": "Seebeck coefficient against doping and temperature", "of": {"carriers": "electrons"}, "method": {"name": "Boltzmann equation at a constant relaxation time, on HSE06's bands with spin–orbit coupling, as our own script fitted them to its levels and r²SCAN's", "program": "The DFT code and BoltzTraP2 26.3.1", "known_error": "In our only tests with gaps over 1 eV in r²SCAN, on three oxides and TiCoSb, whose gaps reach 2.2 eV, it fell short of all 14 measured coefficients, typically by a third. Our checks add no k-points between the lines that a note describes, so a value can occasionally be off by several times what they show, above all where many bands cross near an edge, as in a supercell."}, "notes": ["Each mass is that of one parabolic band with as many electrons and the same conductivity or Seebeck coefficient.", "The values without an axis are for grains of all orientations side by side.", "While one sign of carrier conducts, the coefficient depends on how the relaxation time changes with energy, and not on its length. The second set of values has scattering in proportion to the density of states, which in doped crystals missed measurements by more, nearly always falling short, and sometimes had the wrong sign.", "The highest power factor is sought among the dopings of 10¹⁷ to 10²¹ per cm³ that give the coefficient the carriers' own sign, and leave the Fermi level within 0.5 eV of the gap.", "Doping only moves the Fermi level in the static crystal's bands, which is crude at 10²¹ per cm³. Phonon drag and polarons are left out, and whether the crystal can be so doped or so heated isn't calculated.", "The remaining notes are on the crystal's structure and ground state.", "In our tests on compounds of Rh, Ir, Pd, Pt or Au with oxygen or a halogen, the gap in r²SCAN was typically 30 to 50% narrower than HSE06's, which may itself be too wide."], "structure": {"cell": {"a": 11.685, "c": 5.709}, "sites": [["Pd", "4a", 0, 0, 0], ["Pd", "8d", 0.4196, 0.25, 0.125], ["B", "8d", 0.9992, 0.25, 0.125], ["B", "16e", 0.1483, 0.6846, 0.4465], ["O", "8d", 0.2487, 0.25, 0.125], ["O", "8d", 0.5893, 0.25, 0.125], ["O", "16e", 0.0698, 0.6625, 0.248], ["O", "16e", 0.0736, 0.1872, 0.2913]], "relaxed_in": "r²SCAN", "starting_structure": "a measured one from the Crystallography Open Database"}, "values": {"net_doping_per_cm3": [1e+18, 1e+19, 1e+20, 1e+21], "seebeck_coefficient_microvolt_per_K": {"300 K": [-550, -354, -170, -50], "600 K": [-644, -446, -252, -85], "900 K": [-690, -492, -296, -109]}, "seebeck_coefficient_with_scattering_by_density_of_states_microvolt_per_K": {"300 K": [-497, -300, -120, -5], "600 K": [-582, -384, -191, -30], "900 K": [-632, -434, -238, -60]}, "seebeck_coefficient_by_axis_microvolt_per_K": {"a": {"300 K": [-551, -354, -171, -51], "600 K": [-645, -448, -254, -87], "900 K": [-692, -494, -298, -111]}, "c": {"300 K": [-542, -345, -160, -33], "600 K": [-626, -428, -234, -61], "900 K": [-669, -470, -274, -85]}}, "conductivity_over_relaxation_time_1e18_per_ohm_m_s": {"300 K": [0.02, 0.2, 2.0, 15], "600 K": [0.017, 0.17, 1.7, 12], "900 K": [0.014, 0.14, 1.3, 10]}, "conductivity_over_relaxation_time_by_axis_1e18_per_ohm_m_s": {"a": {"300 K": [0.028, 0.27, 2.7, 20], "600 K": [0.023, 0.23, 2.3, 17], "900 K": [0.019, 0.19, 1.8, 14]}, "c": {"300 K": [0.0061, 0.061, 0.57, 3.3], "600 K": [0.0046, 0.046, 0.44, 2.7], "900 K": [0.0034, 0.034, 0.32, 2.2]}}, "fermi_level_above_the_conduction_band_bottom_eV": {"300 K": [-0.1, -0.04, 0.03, 0.19], "600 K": [-0.26, -0.14, -0.02, 0.17], "900 K": [-0.45, -0.27, -0.09, 0.14]}, "conductivity_mass_in_electron_masses": {"300 K": [1.4, 1.4, 1.4, 1.9], "600 K": [1.6, 1.6, 1.7, 2.3], "900 K": [2.1, 2.1, 2.1, 2.8]}, "seebeck_mass_in_electron_masses": {"300 K": [1.6, 1.6, 1.6, 1.7], "600 K": [1.6, 1.6, 1.6, 1.5], "900 K": [1.5, 1.5, 1.5, 1.3]}, "highest_power_factor_over_relaxation_time_1e10_W_per_m_K2_s": {"300 K": 5.8, "600 K": 13, "900 K": 16}, "doping_at_that_power_factor_per_cm3": {"300 K": 2e+20, "600 K": 3e+20, "900 K": 4e+20}, "seebeck_coefficient_at_that_power_factor_microvolt_per_K": {"300 K": -136, "600 K": -163, "900 K": -182}, "gap_of_these_bands_eV": 2.92}, "ground_state": {"method": "r²SCAN", "program": "dft", "energy_above_hull_meV_per_atom": 0, "magnetic_order": "none"}, "notes_on_the_results": {"notes": ["The bands are r²SCAN's, corrected by a fit to HSE06's own levels at 36 k-points. Near the edges the fit misses a point that is left out of it by about 5 meV, on average.", "The bands have a gap of 2.92 eV, against a gap of 1.20 eV in r²SCAN with spin–orbit coupling.", "Within 0.3 eV of their bottom, the conduction bands have minima at Γ (one valley).", "The sums count the calculated bands' states within 1.2 eV of the band edges, with BoltzTraP2's limit on the Fermi function's argument (fd._FD_XMAX) set to 60. For the second set, our script finds the mean squared velocity at each energy in bins of 0.005 meV, on up to eight randomly shifted k-meshes.", "BoltzTraP2 interpolated the bands from 280 k-points that symmetry leaves distinct, and misses further points near the edges by about 1 meV. The crystal's lattice planes lie up to 8.3 Å apart, so each k-point near a band edge was put on a line of 16 across the zone, at right angles to those planes. As a check, the sums were repeated with lines of half as many, with other random shifts. That changes the given tables of Seebeck coefficients and conductivities by 5% or less, with a coefficient's size taken as at least 86 μV/K and at most 500."]}, "run_times": {"this_property": ["r²SCAN+SOC single point with band energies, 4 runs (42 atoms, 24 k-points): from 31 s (bands at 6 k-points) to 1.8 min (bands at 55 k-points) on 16 vCPUs (AMD EPYC), summing to 3.6 min.", "Gaussian-process model of a hybrid's correction to the bands, 3 runs: 1 to 2 s each on 4 vCPUs (AMD EPYC), summing to 5 s.", "HSE06+SOC single point with band energies, 5 runs (42 atoms, 3×3×3 k-mesh, bands at 6 k-points, light settings): 7.5 to 10 min each on 16 vCPUs (AMD EPYC), summing to 45 min.", "r²SCAN+SOC single point with band energies, 5 runs (42 atoms, 24 k-points): from 1.9 min (bands at 45 k-points) to 5.8 min (bands at 46 k-points) on 16 vCPUs (Intel Xeon), summing to 20 min.", "BoltzTraP2, band interpolation and Boltzmann transport, 2 runs (42 atoms, 50 bands): 51 s (120 irreducible k-points) and 57 s (280 irreducible k-points) on 4 vCPUs (AMD EPYC).", "BoltzTraP2, band interpolation and search for valleys (42 atoms, 50 bands, 59 irreducible k-points): 6 s on 4 vCPUs (AMD EPYC).", "Together these used 18 vCPU-hours."]}}